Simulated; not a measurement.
{"material": "amorphous SiO₂/largely crystalline HfO₂ with an oxide layer of 75% Pm and 25% Eu", "family": "dipole layers between amorphous silica and largely crystalline hafnia", "design": {"dopant": "Eu", "codopant": "Pm", "share": 75}, "added_cations_1e14_per_cm2": {"Eu": 1.81, "Pm": 5.44}, "method": "Learned potentials made this structure. NEP89 quenched the two films, and PET-MAD relaxed them, and then, with every mass set to 25 u, melted the middle of the stack at 5000 K, held it at 3200 K for 4.5 ps, cooled it to 1400 K in 9 ps and then to 100 K, and relaxed it. r²SCAN in VASP at 420 eV (PAW, Γ point, dipole correction) then relaxed it for up to 12 steps, towards 0.12 eV/Å. Atoms tagged 0 stayed where the potentials put them, and those tagged 2 moved as one body. A threshold shift is the vacuum step of a blank, which is the same stack with a layer of HfO₂, less this stack's. The learned potential is poor for open 4f shells, so it melted Y in place of Eu, and only the DFT relaxation tells the two apart. There Eu is trivalent, with its 4f electrons held in the core, so their levels are left out of the gap. The learned potential is poor for open 4f shells, so it melted La in place of Pm, and only the DFT relaxation tells the two apart. There Pm is trivalent, with its 4f electrons held in the core, so their levels are left out of the gap. Our DFT code has no PAW file of Eu, Gd or Yb with 4f in the core, so VASP calculated these cells. The undoped ones are our DFT code's.", "check_against_measurements": "This method missed its check: for six elements, differences between mean shifts were 0.32 V off, where 0.25 was allowed and predicting no change gives 0.44. That supports a large change's direction, and not its size. The other quantities are unchecked. No measured shift was compared for Eu. No measured shift was compared for Pm.", "limits": "There is no silicon channel, gate metal or fixed charge, and the layer was put at the interface by hand. The potentials have no explicit long-range electrostatics. PET-MAD's energies favour large dipoles more than r²SCAN's do, so it probably exaggerates differences between layers. The slab's free faces can set its gap. The melt's height is fixed by an assumed volume for each oxide, which the added thickness mostly repeats.", "note": "This is one small glass. Its step scatters from glass to glass by 0.6 to 1.2 V, depending on the layer, so only the mean of many is a prediction. A state's shares are of its weight inside VASP's PAW spheres, and another division would give other shares.", "caution": "Some of these results are doubtful; see the notes after them.", "zero_of_the_shifts": "The blank only adds HfO₂ to HfO₂, which should shift nothing, yet its vacuum step lies 0.26 ± 0.05 V from that of the stack with no layer, for an unknown cause. So the zero of these shifts is unsure by about that much, and those from the blank were mostly more negative than the measured ones.", "threshold_shift_of_all_cells_V": {"mean": -0.5, "standard_error": 0.063, "cells": 128, "mean_from_the_stack_with_no_layer": -0.236}, "r2SCAN": {"vacuum_step_hafnia_less_silica_eV": -1.347, "slab_gap_eV": 3.506, "highest_filled_state_shares": {"Si": 0.0, "O": 0.91, "Hf": 0.02, "Eu": 0.02, "Pm": 0.06}, "lowest_empty_state_shares": {"Si": 0.0, "O": 0.14, "Hf": 0.86, "Eu": 0.0, "Pm": 0.0}, "threshold_shift_V": -0.269, "largest_force_left_eV_per_angstrom": 0.207, "dopants": {"Eu": {"effective_coordination_number": 6.28, "oxygen_bond_angstrom": 2.318, "share_of_its_oxygens_on_Si": 0.29, "share_of_its_oxygens_on_Hf": 0.64}, "Pm": {"effective_coordination_number": 4.77, "oxygen_bond_angstrom": 2.332, "share_of_its_oxygens_on_Si": 0.48, "share_of_its_oxygens_on_Hf": 0.48}}, "Si_O_Si_bridges": 42, "oxygens_on_one_Si": 12, "O_O_bonds": 0}, "structure_from_the_learned_potentials": {"cell_angstrom": [10.5, 10.5, 29.0], "elements": "Si O Si O O O O O O Si O O O O Si Si O Si O Si O O O O Si O Si Si O O Si O O Si Si Si O O O Si O Si O O O Si Si Si Si O O O O O O O O O O O Si Si O O Si O O Si O O O O Hf O O O O O O O O O O O Hf Hf Hf O Hf O O O O O Hf Hf O O Hf O Hf O O O Hf O O O O Hf Hf O O Hf O O O O Hf Hf O O Hf Hf O O Hf O O Hf O O O Hf Hf O O O Hf O Hf O Hf O O Eu O O Pm Pm O O O O O O O Pm O Pm Pm Pm O Eu", "tags": "11101010110010101110000110000110000010011010110111100110111000100001110011112122211211121222111221212222121122212221211121121112211112211221222211111111111111111111", "positions_angstrom": [[5.661, 8.274, 11.513], [10.475, 1.008, 10.258], [2.637, 8.396, 11.46], [9.895, 1.526, 6.076], [4.99, 1.655, 15.535], [2.95, 8.216, 5.354], [4.124, 7.921, 12.055], [3.954, 6.67, 8.779], [9.889, 3.098, 11.81], [7.23, 0.428, 11.424], [7.539, 0.433, 5.308], [5.524, 9.154, 5.279], [8.236, 1.252, 15.09], [8.316, 4.594, 7.72], [7.88, 10.141, 15.084], [4.426, 3.384, 8.602], [3.762, 2.688, 13.127], [7.226, 4.485, 8.934], [2.053, 2.427, 10.43], [0.412, 2.685, 6.619], [1.203, 8.597, 7.265], [1.874, 0.763, 8.244], [1.94, 2.366, 6.203], [6.835, 5.654, 10.039], [6.628, 5.58, 11.677], [10.326, 4.081, 6.054], [7.068, 9.426, 5.749], [8.041, 10.284, 8.349], [0.317, 2.795, 8.248], [5.549, 8.357, 9.887], [10.099, 1.466, 11.795], [9.375, 7.399, 7.3], [2.1, 6.208, 6.848], [9.219, 7.242, 5.682], [4.06, 9.236, 6.009], [2.875, 1.327, 7.054], [0.616, 1.278, 13.003], [3.12, 4.274, 8.274], [8.546, 5.795, 5.357], [8.999, 4.249, 11.18], [6.11, 5.804, 18.1], [1.636, 7.568, 6.076], [5.384, 4.878, 12.378], [5.764, 4.244, 8.249], [8.154, 3.577, 9.956], [4.794, 0.047, 15.254], [8.265, 1.59, 6.185], [4.218, 8.238, 8.996], [0.508, 6.637, 10.354], [4.537, 3.031, 10.166], [7.542, 10.418, 9.879], [0.289, 7.352, 5.149], [3.415, 0.221, 6.01], [1.589, 7.108, 11.511], [2.995, 8.835, 9.908], [9.588, 9.929, 8.013], [9.906, 5.586, 10.866], [6.284, 10.105, 14.608], [6.23, 9.708, 11.945], [7.849, 1.303, 7.763], [10.303, 8.498, 8.063], [2.657, 5.803, 8.323], [1.459, 5.792, 9.378], [7.112, 9.356, 7.381], [8.732, 4.411, 6.176], [4.313, 8.902, 7.56], [8.168, 8.371, 5.148], [1.079, 1.788, 9.323], [2.035, 9.615, 12.229], [10.438, 7.945, 9.596], [4.19, 2.051, 7.699], [7.878, 3.098, 5.683], [2.717, 7.219, 19.666], [7.943, 0.666, 20.215], [0.795, 6.363, 19.946], [7.916, 3.735, 16.087], [0.804, 4.249, 23.851], [0.763, 0.718, 20.054], [4.305, 4.249, 23.851], [0.805, 9.498, 23.852], [9.557, 1.84, 21.842], [4.23, 0.653, 20.194], [7.569, 8.329, 19.524], [7.805, 9.497, 23.851], [7.956, 10.01, 18.518], [4.131, 9.997, 18.465], [7.66, 4.348, 18.001], [4.306, 9.498, 23.851], [4.319, 4.495, 18.221], [6.056, 9.815, 22.032], [6.054, 1.842, 21.842], [9.556, 9.815, 22.031], [4.319, 5.852, 20.188], [2.25, 8.914, 18.74], [9.648, 2.142, 19.758], [2.555, 8.347, 23.422], [4.302, 7.058, 23.789], [2.605, 0.826, 18.064], [9.556, 3.098, 23.424], [7.757, 3.149, 19.734], [4.306, 5.683, 22.321], [7.808, 4.248, 23.852], [7.808, 7.056, 23.792], [4.307, 1.808, 23.798], [9.382, 7.141, 19.66], [2.555, 4.567, 22.033], [4.496, 9.569, 16.535], [0.522, 3.626, 15.884], [9.556, 4.562, 22.029], [6.056, 3.098, 23.425], [9.556, 8.347, 23.423], [7.825, 5.878, 20.238], [0.806, 7.056, 23.796], [4.307, 0.436, 22.326], [2.55, 7.093, 21.838], [2.55, 5.095, 13.975], [0.806, 1.807, 23.797], [7.846, 9.456, 16.588], [9.615, 2.351, 16.265], [0.867, 10.211, 17.77], [2.557, 1.845, 21.844], [4.604, 8.303, 19.451], [6.008, 2.012, 19.69], [2.556, 3.1, 23.426], [9.865, 8.763, 18.459], [2.9, 6.101, 18.054], [2.465, 2.152, 19.681], [6.057, 4.565, 22.034], [6.056, 7.091, 21.84], [6.077, 6.946, 19.742], [6.087, 0.373, 18.414], [0.805, 3.318, 19.922], [0.726, 1.007, 16.053], [7.807, 0.433, 22.324], [0.805, 5.685, 22.322], [9.155, 6.021, 18.003], [2.575, 3.415, 17.976], [7.806, 1.806, 23.794], [0.807, 0.435, 22.325], [9.493, 0.878, 17.999], [7.808, 5.682, 22.322], [9.559, 7.09, 21.84], [6.056, 8.348, 23.422], [2.557, 9.819, 22.034], [7.926, 4.776, 12.301], [0.809, 4.793, 17.898], [6.658, 7.158, 12.073], [6.322, 1.665, 11.931], [3.816, 1.176, 11.564], [2.701, 2.918, 15.331], [8.696, 0.656, 12.086], [1.001, 8.959, 16.177], [9.556, 3.373, 18.049], [4.14, 4.606, 16.18], [4.281, 3.157, 19.874], [5.941, 3.207, 17.994], [0.933, 6.257, 16.218], [9.655, 7.574, 16.123], [3.462, 10.456, 14.316], [3.012, 6.559, 15.573], [3.14, 4.525, 11.896], [6.382, 2.831, 14.157], [9.094, 9.284, 14.412], [1.154, 10.169, 14.271]]}, "structure_after_r2SCAN": {"cell_angstrom": [10.5, 10.5, 29.0], "elements": "Si O Si O O O O O O Si O O O O Si Si O Si O Si O O O O Si O Si Si O O Si O O Si Si Si O O O Si O Si O O O Si Si Si Si O O O O O O O O O O O Si Si O O Si O O Si O O O O Hf O O O O O O O O O O O Hf Hf Hf O Hf O O O O O Hf Hf O O Hf O Hf O O O Hf O O O O Hf Hf O O Hf O O O O Hf Hf O O Hf Hf O O Hf O O Hf O O O Hf Hf O O O Hf O Hf O Hf O O Eu O O Pm Pm O O O O O O O Pm O Pm Pm Pm O Eu", "tags": "11101010110010101110000110000110000010011010110111100110111000100001110011112122211211121222111221212222121122212221211121121112211112211221222211111111111111111111", "positions_angstrom": [[5.592, 8.439, 11.464], [10.448, 1.136, 10.304], [2.61, 8.526, 11.331], [9.895, 1.526, 6.076], [5.368, 1.591, 15.201], [2.95, 8.216, 5.354], [4.068, 8.073, 12.007], [3.954, 6.67, 8.779], [9.608, 3.126, 11.944], [7.245, 0.539, 11.394], [7.539, 0.433, 5.308], [5.524, 9.154, 5.279], [8.569, 1.285, 14.873], [8.316, 4.594, 7.72], [8.33, 10.164, 14.713], [4.426, 3.384, 8.602], [3.783, 2.684, 12.891], [7.22, 4.567, 8.904], [2.113, 2.447, 10.394], [0.412, 2.685, 6.619], [1.203, 8.597, 7.265], [1.874, 0.763, 8.244], [1.94, 2.366, 6.203], [6.959, 5.883, 9.866], [6.577, 5.837, 11.474], [10.326, 4.081, 6.054], [7.068, 9.426, 5.749], [8.041, 10.284, 8.349], [0.317, 2.795, 8.248], [5.517, 8.42, 9.848], [10.021, 1.533, 11.841], [9.375, 7.399, 7.3], [2.1, 6.208, 6.848], [9.219, 7.242, 5.682], [4.06, 9.236, 6.009], [2.875, 1.327, 7.054], [0.506, 1.459, 13.089], [3.12, 4.274, 8.274], [8.546, 5.795, 5.357], [8.892, 4.341, 11.223], [6.671, 5.881, 17.56], [1.636, 7.568, 6.076], [5.169, 5.275, 11.879], [5.764, 4.244, 8.249], [8.078, 3.677, 9.983], [5.245, 0.01, 14.782], [8.265, 1.59, 6.185], [4.205, 8.225, 8.962], [0.508, 6.679, 10.408], [4.59, 3.006, 10.143], [7.555, 10.454, 9.874], [0.289, 7.352, 5.149], [3.415, 0.221, 6.01], [1.514, 7.305, 11.565], [2.912, 8.779, 9.758], [9.588, 9.929, 8.013], [9.947, 5.588, 10.945], [6.759, 10.052, 14.215], [6.037, 9.944, 11.772], [7.849, 1.303, 7.763], [10.303, 8.498, 8.063], [2.657, 5.803, 8.323], [1.544, 5.828, 9.492], [7.112, 9.356, 7.381], [8.732, 4.411, 6.176], [4.313, 8.902, 7.56], [8.168, 8.371, 5.148], [1.094, 1.808, 9.335], [2.156, 9.938, 11.855], [10.409, 7.928, 9.586], [4.19, 2.051, 7.699], [7.878, 3.098, 5.683], [3.304, 7.278, 19.083], [8.476, 0.765, 19.675], [1.37, 6.444, 19.372], [8.442, 3.863, 15.6], [1.372, 4.339, 23.271], [1.313, 0.782, 19.504], [4.873, 4.34, 23.271], [1.372, 9.589, 23.272], [10.124, 1.93, 21.262], [4.816, 0.754, 19.653], [8.127, 8.393, 19.039], [8.373, 9.588, 23.271], [8.494, 10.062, 18.025], [4.688, 10.062, 17.948], [8.239, 4.467, 17.538], [4.874, 9.588, 23.271], [4.928, 4.57, 17.624], [6.624, 9.906, 21.452], [6.621, 1.932, 21.262], [10.124, 9.905, 21.451], [4.888, 5.926, 19.629], [2.811, 9.02, 18.312], [10.184, 2.228, 19.203], [3.122, 8.438, 22.842], [4.87, 7.148, 23.209], [3.203, 0.922, 17.587], [10.124, 3.188, 22.844], [8.313, 3.235, 19.222], [4.874, 5.773, 21.741], [8.375, 4.339, 23.272], [8.376, 7.147, 23.212], [4.874, 1.898, 23.218], [9.936, 7.235, 19.132], [3.123, 4.657, 21.453], [4.918, 9.511, 16.04], [0.984, 3.744, 15.364], [10.124, 4.652, 21.449], [6.624, 3.188, 22.845], [10.124, 8.437, 22.842], [8.385, 5.932, 19.661], [1.373, 7.146, 23.215], [4.875, 0.526, 21.746], [3.117, 7.184, 21.258], [2.858, 5.058, 13.685], [1.374, 1.898, 23.217], [8.308, 9.375, 16.173], [10.136, 2.427, 15.738], [1.418, 10.348, 17.428], [3.125, 1.936, 21.263], [5.172, 8.363, 18.896], [6.576, 2.076, 19.127], [3.123, 3.19, 22.846], [10.402, 8.872, 18.03], [3.566, 6.208, 17.426], [3.063, 2.267, 19.13], [6.624, 4.656, 21.453], [6.624, 7.181, 21.26], [6.634, 7.027, 19.192], [6.633, 0.43, 17.876], [1.368, 3.358, 19.35], [1.324, 1.196, 15.752], [8.374, 0.523, 21.744], [1.373, 5.775, 21.742], [9.686, 6.155, 17.445], [3.168, 3.538, 17.409], [8.373, 1.897, 23.214], [1.375, 0.525, 21.745], [9.992, 0.946, 17.502], [8.376, 5.772, 21.742], [10.126, 7.181, 21.26], [6.623, 8.438, 22.841], [3.124, 9.909, 21.454], [7.773, 4.985, 12.247], [1.331, 4.923, 17.343], [6.68, 7.394, 12.0], [6.466, 1.834, 11.936], [4.061, 1.151, 11.492], [3.114, 3.001, 14.994], [8.706, 0.569, 12.084], [1.487, 9.103, 15.863], [10.078, 3.449, 17.516], [4.895, 4.564, 15.555], [4.866, 3.255, 19.281], [6.551, 3.278, 17.442], [1.49, 6.437, 15.705], [10.235, 7.746, 15.742], [3.98, 10.429, 13.758], [3.565, 6.537, 15.007], [3.159, 4.38, 11.61], [6.755, 3.014, 14.267], [9.633, 9.377, 14.089], [1.533, 10.277, 13.987]]}, "notes_on_the_results": {"known_limit": "Where our DFT code holds a lanthanide's 4f shell in the core, it uses pslibrary's PAW files with an added f projector. That projector was set by agreement with VASP, so a repeat in VASP isn't wholly independent. "}, "run_times": ["melt and quench of 2 cells with the learned potential PET-MAD, 64 runs (164 atoms): 1,916 to 7,999 s each on 4 vCPUs (AMD EPYC, Intel Xeon).", "r²SCAN relaxation in VASP, 128 runs (164 atoms): 861 to 7,116 s each on 16 vCPUs (AMD EPYC, Intel Xeon).", "HSE06 single point in VASP, 4 runs (164 atoms): 1,146 to 2,007 s each on 16 vCPUs (AMD EPYC)."]}